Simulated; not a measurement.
{"formula": "Sr2Cu4ZnGe3", "space_group": "P-4m2", "property": "orbital make-up of the electronic states", "method": {"name": "r²SCAN, with Löwdin's projections of the states", "program": "our DFT code", "known_error": "In our tests on 61 crystals, our DFT code and VASP agreed within 0.05 eV on a centre and 1 point on a share nine times in ten, but another choice of orbitals often changes a share by 10 to 60% of itself, and typically moves a centre by 0.1 eV, or by 0.3 for an early metal's d and 0.7 for a metal's p."}, "notes": ["Our DFT code projects the states on free atoms' orbitals, made orthogonal by Löwdin's method, and our own script averages over energy, so counts and shares are approximate.", "A shell's centre is the mean energy of the middle 80% of its filled states, over all its element's atoms, and its marks are the means around their 10% and 90% points. Its count includes its share of the bonds, so a formally empty shell has one too.", "In our tests against measurement (in arXiv:1505.05245 and arXiv:2007.11150), r²SCAN put the d states of Zn and Cd 1.6 to 3.2 eV too high.", "Energies are from the Fermi level, and states are counted down to −12 eV, or −17 for Zn 3d, Ge 4s and Ge 4p. A shell may have gaps between its marks, so its centre is a mean and needn't be a level. Weight in a distant band can pull a mark far out, and the centre too.", "Densities of states are of both spins, and are converged to about 5%, except beside narrow peaks and in dips. Those at the Fermi level are averaged over about 0.1 eV, so beside a steep edge they take in its tail.", "The rest of the states lies in shells that aren't named, such as most elements' outer s, or in no orbital, as between the atoms. Most metals' empty p shells aren't projected on, so their neighbours' counts and shares take in part of that weight.", "The empty d shell of Sr is projected on for the shares, and not for the counts.", "The d shell of Sr is wide enough to take in part of the neighbours' states, so its weight at the Fermi level can be too high."], "structure": {"cell": {"a": 4.26, "c": 10.084}, "sites": [["Sr", "2g", 0, 0.5, 0.245], ["Cu", "1a", 0, 0, 0], ["Cu", "1b", 0.5, 0.5, 0], ["Cu", "2g", 0, 0.5, 0.6272], ["Zn", "1c", 0.5, 0.5, 0.5], ["Ge", "1d", 0, 0, 0.5], ["Ge", "2g", 0, 0.5, 0.8732]], "relaxed_in": "r²SCAN", "starting_structure": "a calculated one from the Alexandria database"}, "values": {"filled_shells": {"Cu 3d": {"electrons_per_atom": 9.7, "centre_eV": -3.27, "lower_mark_eV": -4.1, "upper_mark_eV": -2.4}, "Zn 3d": {"electrons_per_atom": 10.0, "centre_eV": -7.57, "lower_mark_eV": -7.6, "upper_mark_eV": -7.4}, "Ge 4s": {"electrons_per_atom": 1.6, "centre_eV": -8.58, "lower_mark_eV": -9.9, "upper_mark_eV": -3.1}, "Ge 4p": {"electrons_per_atom": 3.7, "centre_eV": -2.66, "lower_mark_eV": -5.1, "upper_mark_eV": -0.5}}, "states_at_the_fermi_level_per_eV_per_atom": 0.44, "mean_states_per_eV_per_atom_in_ranges_from_the_fermi_level": {"−1.5 to 0 eV": 0.46, "−0.3 to 0 eV": 0.4, "0 to 0.3 eV": 0.4, "0 to 1.5 eV": 0.33}, "shares_at_the_fermi_level_percent": {"Ge 4p": 37, "Sr 4d": 27, "Cu 3d": 12, "Ge 4s": 3, "the rest": 21}, "states_at_the_fermi_level_per_eV_per_atom_of_its_element": {"Sr 4d": 0.59, "Cu 3d": 0.14, "Zn 3d": 0.008, "Ge 4s": 0.043, "Ge 4p": 0.53}}, "ground_state": {"method": "r²SCAN", "program": "our DFT code", "energy_above_hull_meV_per_atom": 61, "magnetic_order": "none"}, "notes_on_the_results": {"notes": ["Within 1.5 eV of the Fermi level the density of states, per eV and atom and averaged over about 0.1 eV, is highest (0.55) at −0.90 eV. Within 1.5 eV of the Fermi level it is lowest (0.23) at the upper end of that range."]}, "run_times": {"this_property": ["Our DFT code, r²SCAN single point with density of states, 2 runs (10 atoms, 256 k-points, 1,792-point k-mesh for the density of states): 37 to 43 s each on 16 vCPUs (AMD EPYC).", "Of these, the runs added for the analysis of the shells (methods run: r²SCAN) used 9.9 vCPU-minutes.", "Of these, the runs added for the analysis of the Fermi level (methods run: r²SCAN) used 11 vCPU-minutes.", "A calculation may also rest on runs that weren't added for it."]}}